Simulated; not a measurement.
{"formula": "Cs2NaDyBr6", "space_group": "Fm-3m", "property": "effective masses", "method": {"name": "r²SCAN+rVV10 without spin–orbit coupling or phonons, as the bare bands' conductivity masses, averaged over each edge's carriers at 300 K", "program": "Our DFT code and BoltzTraP2 26.3.1", "known_error": "We have no test with 4f electrons in the core, and in our tests against HSE06 with spin–orbit coupling, r²SCAN's mean masses were 8% off for the electrons of 12 semiconductors and 13% off for the holes of nine, which were mostly too light."}, "notes": ["The distance to the next band is the least at one k-point, among the states within 0.1 eV of the edge.", "Real 4f levels, which are left out, can lie within the gap, and then take the place of a band edge.", "Spin–orbit coupling splits a degenerate valence top, and in our tests on nine cubic crystals made the holes' density-of-states mass 1.8 times lighter.", "The remaining notes are on the crystal's structure and ground state.", "Dy is calculated as trivalent, with its 4f electrons held in the core, so their moment and levels are left out. Its PAW file is pslibrary's, regenerated with an added f projector that was set by agreement with VASP.", "The gap in r²SCAN+rVV10 is usually too narrow, but the 4f levels that are left out, above all Pr's and Tb's, can really lie inside a wide gap, and make the real one narrower still."], "structure": {"cell": {"a": 11.203}, "sites": [["Cs", "8c", 0.25, 0.25, 0.25], ["Na", "4a", 0, 0, 0], ["Dy", "4b", 0.5, 0.5, 0.5], ["Br", "24e", 0.2534, 0, 0]], "relaxed_in": "r²SCAN+rVV10", "starting_structure": "a calculated one from the Open Quantum Materials Database"}, "values": {"electron_mass_mₑ": 1.5, "electron_density_of_states_mass_mₑ": 3.7, "effective_density_of_conduction_states_at_300_K_per_cm3": 1.8e+20, "conduction_bottom_at": "Γ", "distance_to_the_next_conduction_band_eV": 0.0, "hole_mass_mₑ": 1.8, "hole_density_of_states_mass_mₑ": 7.0, "effective_density_of_valence_states_at_300_K_per_cm3": 4.6e+20, "valence_top_at": "Γ", "distance_to_the_next_valence_band_eV": 0.0}, "ground_state": {"method": "r²SCAN+rVV10", "program": "our DFT code", "energy_above_hull_meV_per_atom": 0, "magnetic_order_without_4f_moments": "none"}, "notes_on_the_results": {"notes": ["Three bands meet at the conduction bottom, to within 5 meV.", "Three bands meet at the valence top, to within 5 meV."]}, "run_times": {"this_property": ["Our DFT code, r²SCAN+rVV10 single point with band energies, 3 runs (10 atoms, 3×3×3 k-mesh): from 9 s (bands at 16 k-points) to 14 s (bands at 17 k-points) on 4 vCPUs (Intel Xeon), summing to 32 s.", "Our DFT code, r²SCAN+rVV10 single point with band energies, 4 runs (10 atoms, 3×3×3 k-mesh): from 11 s (bands at 76 k-points) to 25 s (bands at 320 k-points) on 16 vCPUs (Intel Xeon), summing to 72 s.", "BoltzTraP2, band interpolation and Boltzmann transport (10 atoms, 10 bands, 242 irreducible k-points): 17 s on 4 vCPUs (Intel Xeon).", "Together these used 22 vCPU-minutes."]}}